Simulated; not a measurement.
{"material": "amorphous SiO₂/largely crystalline HfO₂ with an oxide layer of Al", "family": "dipole layers between amorphous silica and largely crystalline hafnia", "design": {"dopant": "Al", "codopant": null, "share": 50}, "added_cations_1e14_per_cm2": {"Al": 7.26}, "method": "Learned potentials made this structure. NEP89 quenched the two films, and PET-MAD relaxed them, and then, with every mass set to 25 u, melted the middle of the stack at 5000 K, held it at 3200 K for 4.5 ps, cooled it to 1400 K in 9 ps and then to 100 K, and relaxed it. r²SCAN at 500 eV (PAW, Γ point, dipole correction) then relaxed it for up to 12 steps, towards 0.12 eV/Å. Atoms tagged 0 stayed where the potentials put them, and those tagged 2 moved as one body. The undoped stacks' and crystalline oxides' values were calculated beforehand in the DFT code, with the same PAW files. A threshold shift is the vacuum step of a blank, which is the same stack with a layer of HfO₂, less this stack's.", "check_against_measurements": "This method missed its check: for six elements, differences between mean shifts were 0.32 V off, where 0.25 was allowed and predicting no change gives 0.44. That supports a large change's direction, and not its size. The other quantities are unchecked. Measured with Al alone, in other stacks: +40 mV for each 10¹⁴/cm² (Suarez-Segovia et al., IEEE Electron Device Letters), and +0.12 V for 0.56 nm of its oxide (Zheng et al., IEEE Transactions on Electron Devices, 2022).", "limits": "There is no silicon channel, gate metal or fixed charge, and the layer was put at the interface by hand. The potentials have no explicit long-range electrostatics. PET-MAD's energies favour large dipoles more than r²SCAN's do, so it probably exaggerates differences between layers. The slab's free faces can set its gap. The melt's height is fixed by an assumed volume for each oxide, which the added thickness mostly repeats.", "note": "This is one small glass. Its step scatters from glass to glass by 0.6 to 1.2 V, depending on the layer, so only the mean of many is a prediction. A state's shares are as the DFT code divides it among the atoms, and another division would give other shares.", "zero_of_the_shifts": "The blank only adds HfO₂ to HfO₂, which should shift nothing, yet its vacuum step lies 0.26 ± 0.05 V from that of the stack with no layer, for an unknown cause. So the zero of these shifts is unsure by about that much, and those from the blank were mostly more negative than the measured ones.", "threshold_shift_of_all_cells_V": {"mean": 0.183, "standard_error": 0.08, "cells": 128, "mean_from_the_stack_with_no_layer": 0.448}, "r2SCAN": {"vacuum_step_hafnia_less_silica_eV": -0.158, "slab_gap_eV": 2.965, "highest_filled_state_shares": {"O": 0.95, "Si": 0.0, "Hf": 0.04, "Al": 0.0}, "lowest_empty_state_shares": {"O": 0.51, "Si": 0.48, "Hf": 0.0, "Al": 0.01}, "threshold_shift_V": -1.426, "largest_force_left_eV_per_angstrom": 0.084, "dopants": {"Al": {"effective_coordination_number": 4.1, "oxygen_bond_angstrom": 1.791, "share_of_its_oxygens_on_Si": 0.38, "share_of_its_oxygens_on_Hf": 0.54}}, "Si_O_Si_bridges": 42, "oxygens_on_one_Si": 11, "O_O_bonds": 0}, "structure_from_the_learned_potentials": {"cell_angstrom": [10.5, 10.5, 29.0], "elements": "O O Si O O O O Si O O O Si O O O Si O Si Si O O O O O O O Si O Si Si O O O Si O O Si O Si O Si O O O O Si O O Si O Si O O O O Si O O Si O O Si Si O O Si Si O Si Si O O O Hf O Hf O Hf Hf Hf Hf Hf O O O O O Hf O O O O O O O Hf O Hf O Hf O Hf O O Hf O Hf O Hf O O O Hf O O O O Hf O O O O O Hf O Hf Hf O O O Hf O Hf O O O O Hf O Hf O O O O O O Al Al O O O O Al O Al Al O Al Al O O O Al O", "tags": "01110110011110011111010011011001010100000110011000001100011110110000110111122212122222121112121122212221112212111122212212121121121111112222212111111111111111111111", "positions_angstrom": [[8.967, 6.445, 8.49], [7.53, 1.274, 13.259], [2.222, 2.792, 11.872], [5.047, 6.862, 9.967], [9.405, 0.626, 8.376], [8.067, 6.189, 12.63], [9.284, 4.988, 10.625], [9.169, 3.607, 6.621], [5.308, 5.463, 5.662], [5.446, 3.163, 13.331], [6.47, 8.354, 17.706], [7.518, 7.627, 12.229], [3.403, 7.787, 11.827], [7.286, 8.563, 8.254], [1.901, 3.538, 7.903], [1.198, 0.539, 13.439], [10.48, 8.72, 17.002], [2.041, 4.365, 9.285], [9.461, 10.274, 9.686], [2.69, 9.621, 10.034], [4.008, 9.13, 7.743], [3.63, 4.713, 9.439], [6.119, 5.39, 8.095], [0.86, 5.498, 9.163], [4.603, 10.172, 11.669], [4.063, 1.723, 16.203], [3.455, 10.267, 8.738], [7.68, 3.644, 12.083], [3.178, 9.372, 11.595], [6.698, 5.622, 6.543], [3.082, 10.198, 5.581], [9.139, 0.289, 11.091], [2.336, 0.606, 7.914], [4.389, 0.211, 16.535], [7.866, 4.524, 6.196], [10.208, 10.335, 13.675], [9.377, 0.523, 6.749], [7.292, 7.122, 6.187], [1.704, 3.716, 6.3], [3.676, 7.601, 5.447], [1.979, 0.696, 6.319], [2.106, 9.938, 12.648], [5.918, 7.656, 12.365], [3.804, 6.419, 7.627], [4.608, 0.813, 9.261], [4.355, 4.389, 13.261], [6.112, 1.824, 11.16], [8.884, 2.026, 6.297], [8.414, 7.812, 9.164], [9.402, 3.874, 8.206], [4.685, 5.792, 8.818], [0.396, 0.261, 6.172], [1.588, 3.557, 10.598], [2.865, 3.736, 13.015], [2.661, 4.949, 5.737], [9.754, 5.168, 9.111], [0.123, 4.007, 5.939], [9.904, 4.512, 13.226], [6.704, 2.466, 12.554], [4.632, 5.343, 11.969], [7.838, 7.8, 10.638], [7.172, 8.71, 6.62], [8.776, 4.806, 12.154], [3.442, 1.931, 11.28], [8.358, 9.813, 6.251], [4.127, 9.036, 6.126], [3.829, 6.07, 6.044], [2.122, 2.226, 5.743], [4.735, 6.893, 11.571], [4.733, 1.088, 10.864], [5.762, 9.239, 5.954], [9.767, 8.771, 9.313], [6.524, 6.904, 15.422], [8.449, 2.517, 16.786], [3.994, 7.383, 16.636], [3.843, 9.392, 22.018], [0.342, 5.511, 23.498], [2.09, 1.556, 23.122], [1.962, 8.025, 16.694], [7.338, 4.148, 22.028], [4.572, 8.417, 18.398], [2.091, 6.808, 23.126], [9.081, 5.558, 21.547], [7.343, 7.956, 23.553], [9.079, 0.308, 21.535], [0.341, 7.954, 23.549], [1.784, 1.121, 14.804], [0.341, 4.145, 22.024], [7.758, 9.558, 19.794], [8.593, 6.665, 17.946], [1.323, 8.118, 14.867], [5.594, 8.278, 21.737], [1.817, 3.034, 17.252], [2.09, 5.557, 21.543], [0.708, 1.492, 19.341], [9.877, 8.546, 15.045], [7.338, 2.703, 23.551], [7.34, 9.394, 22.018], [9.087, 3.032, 21.735], [8.5, 8.885, 18.071], [9.09, 8.278, 21.734], [0.34, 9.393, 22.02], [7.335, 0.261, 23.492], [4.4, 6.715, 19.324], [9.072, 1.135, 19.615], [1.756, 6.025, 17.479], [9.086, 1.557, 23.12], [5.589, 3.031, 21.737], [2.026, 2.972, 19.234], [5.592, 5.56, 21.545], [3.336, 1.51, 19.513], [4.029, 4.507, 16.808], [1.914, 6.358, 19.565], [7.32, 4.753, 19.932], [3.842, 0.258, 23.491], [2.092, 3.028, 21.732], [0.341, 2.701, 23.544], [9.211, 5.246, 19.323], [5.588, 0.308, 21.533], [3.841, 7.953, 23.549], [5.352, 2.989, 18.568], [2.091, 8.278, 21.734], [8.12, 9.123, 15.959], [5.592, 6.807, 23.131], [9.108, 3.234, 18.561], [5.473, 4.971, 19.167], [5.589, 1.554, 23.121], [7.266, 1.781, 19.989], [3.985, 9.624, 19.953], [0.333, 0.26, 23.491], [5.433, 1.199, 19.582], [8.737, 0.525, 17.78], [2.008, 10.302, 19.41], [9.394, 6.646, 15.171], [0.228, 9.636, 19.953], [6.257, 5.394, 17.328], [7.338, 5.511, 23.509], [9.09, 6.808, 23.13], [3.838, 2.7, 23.551], [3.841, 4.145, 22.025], [2.088, 0.306, 21.538], [1.12, 4.303, 15.282], [3.841, 5.51, 23.5], [0.607, 4.333, 19.88], [0.069, 6.762, 19.687], [5.169, 9.75, 15.503], [5.016, 5.974, 16.042], [5.087, 3.01, 16.794], [1.049, 1.809, 12.409], [3.498, 4.359, 19.862], [2.26, 8.224, 18.804], [8.704, 4.496, 16.074], [1.07, 2.465, 15.673], [6.636, 2.653, 16.144], [2.296, 4.633, 16.557], [8.652, 0.052, 12.818], [4.376, 5.342, 14.524], [9.981, 4.958, 14.896], [7.818, 6.019, 16.424], [5.341, 0.159, 17.905], [8.222, 8.831, 13.069], [9.901, 2.132, 15.584], [6.437, 8.611, 15.895], [3.054, 9.878, 17.18]]}, "structure_after_r2SCAN": {"cell_angstrom": [10.5, 10.5, 29.0], "elements": "O O Si O O O O Si O O O Si O O O Si O Si Si O O O O O O O Si O Si Si O O O Si O O Si O Si O Si O O O O Si O O Si O Si O O O O Si O O Si O O Si Si O O Si Si O Si Si O O O Hf O Hf O Hf Hf Hf Hf Hf O O O O O Hf O O O O O O O Hf O Hf O Hf O Hf O O Hf O Hf O Hf O O O Hf O O O O Hf O O O O O Hf O Hf Hf O O O Hf O Hf O O O O Hf O Hf O O O O O O Al Al O O O O Al O Al Al O Al Al O O O Al O", "tags": "01110110011110011111010011011001010100000110011000001100011110110000110111122212122222121112121122212221112212111122212212121121121111112222212111111111111111111111", "positions_angstrom": [[8.967, 6.445, 8.49], [7.599, 1.182, 13.259], [2.29, 2.763, 11.886], [5.075, 6.857, 9.957], [9.405, 0.626, 8.376], [8.08, 6.102, 12.619], [9.312, 4.958, 10.625], [9.169, 3.607, 6.621], [5.308, 5.463, 5.662], [5.527, 3.095, 13.295], [6.595, 8.2, 17.742], [7.569, 7.56, 12.236], [3.445, 7.723, 11.81], [7.286, 8.563, 8.254], [1.901, 3.538, 7.903], [1.274, 0.469, 13.444], [10.596, 8.565, 17.029], [2.037, 4.357, 9.296], [9.509, 10.271, 9.687], [2.704, 9.586, 10.022], [4.008, 9.13, 7.743], [3.623, 4.722, 9.433], [6.119, 5.39, 8.095], [0.86, 5.498, 9.163], [4.639, 10.103, 11.634], [4.169, 1.546, 16.228], [3.455, 10.267, 8.738], [7.769, 3.537, 12.058], [3.215, 9.307, 11.574], [6.698, 5.622, 6.543], [3.082, 10.198, 5.581], [9.214, 0.247, 11.11], [2.336, 0.606, 7.914], [4.5, 0.041, 16.574], [7.866, 4.524, 6.196], [10.3, 10.244, 13.682], [9.377, 0.523, 6.749], [7.292, 7.122, 6.187], [1.704, 3.716, 6.3], [3.676, 7.601, 5.447], [1.979, 0.696, 6.319], [2.154, 9.866, 12.633], [5.968, 7.622, 12.366], [3.804, 6.419, 7.627], [4.608, 0.813, 9.261], [4.462, 4.344, 13.237], [6.181, 1.727, 11.155], [8.884, 2.026, 6.297], [8.414, 7.812, 9.164], [9.402, 3.874, 8.206], [4.685, 5.792, 8.818], [0.396, 0.261, 6.172], [1.636, 3.522, 10.609], [2.954, 3.727, 12.996], [2.661, 4.949, 5.737], [9.754, 5.168, 9.111], [0.123, 4.007, 5.939], [9.962, 4.44, 13.22], [6.785, 2.374, 12.543], [4.739, 5.29, 11.932], [7.876, 7.765, 10.644], [7.172, 8.71, 6.62], [8.825, 4.734, 12.156], [3.511, 1.901, 11.299], [8.358, 9.813, 6.251], [4.127, 9.036, 6.126], [3.829, 6.07, 6.044], [2.122, 2.226, 5.743], [4.794, 6.851, 11.571], [4.779, 1.037, 10.868], [5.762, 9.239, 5.954], [9.765, 8.771, 9.271], [6.652, 6.755, 15.476], [8.552, 2.351, 16.824], [4.111, 7.214, 16.681], [3.955, 9.209, 22.054], [0.454, 5.327, 23.534], [2.202, 1.372, 23.158], [2.081, 7.866, 16.737], [7.45, 3.965, 22.064], [4.696, 8.238, 18.437], [2.203, 6.624, 23.162], [9.193, 5.375, 21.583], [7.455, 7.772, 23.589], [9.191, 0.124, 21.571], [0.453, 7.77, 23.585], [1.888, 1.014, 14.81], [0.453, 3.961, 22.06], [7.889, 9.384, 19.828], [8.706, 6.492, 17.985], [1.452, 7.993, 14.902], [5.706, 8.094, 21.774], [1.91, 2.876, 17.279], [2.202, 5.374, 21.579], [0.822, 1.319, 19.372], [10.007, 8.403, 15.08], [7.45, 2.52, 23.587], [7.452, 9.21, 22.054], [9.199, 2.848, 21.771], [8.63, 8.731, 18.108], [9.202, 8.094, 21.77], [0.452, 9.21, 22.056], [7.447, 0.078, 23.529], [4.52, 6.545, 19.369], [9.179, 0.98, 19.664], [1.871, 5.857, 17.512], [9.198, 1.374, 23.157], [5.701, 2.848, 21.773], [2.132, 2.8, 19.269], [5.704, 5.376, 21.581], [3.444, 1.348, 19.57], [4.123, 4.328, 16.728], [2.049, 6.189, 19.612], [7.436, 4.584, 19.963], [3.954, 0.075, 23.527], [2.204, 2.845, 21.768], [0.453, 2.518, 23.58], [9.329, 5.078, 19.369], [5.7, 0.125, 21.569], [3.953, 7.769, 23.585], [5.437, 2.832, 18.59], [2.203, 8.095, 21.77], [8.245, 8.981, 15.983], [5.704, 6.624, 23.167], [9.22, 3.076, 18.591], [5.592, 4.801, 19.218], [5.701, 1.37, 23.157], [7.369, 1.621, 20.024], [4.102, 9.449, 19.984], [0.445, 0.077, 23.527], [5.534, 1.034, 19.623], [8.846, 0.376, 17.823], [2.115, 10.131, 19.453], [9.515, 6.51, 15.189], [0.34, 9.456, 19.982], [6.341, 5.236, 17.369], [7.45, 5.328, 23.545], [9.202, 6.625, 23.166], [3.95, 2.517, 23.587], [3.953, 3.961, 22.061], [2.2, 0.122, 21.574], [1.192, 4.152, 15.308], [3.953, 5.327, 23.536], [0.716, 4.144, 19.925], [0.204, 6.577, 19.731], [5.289, 9.581, 15.546], [5.124, 5.824, 16.059], [5.182, 2.84, 16.811], [1.138, 1.764, 12.44], [3.599, 4.201, 19.883], [2.385, 8.055, 18.835], [8.79, 4.344, 16.085], [1.148, 2.321, 15.708], [6.74, 2.486, 16.179], [2.383, 4.47, 16.581], [8.74, -0.037, 12.847], [4.523, 5.305, 14.486], [10.059, 4.819, 14.911], [7.91, 5.857, 16.482], [5.448, -0.002, 17.945], [8.306, 8.743, 13.062], [9.987, 1.969, 15.594], [6.567, 8.46, 15.938], [3.159, 9.714, 17.209]]}, "run_times": ["melt and quench of 2 cells with the learned potential PET-MAD, 64 runs (164 atoms): 2,243 to 5,578 s each on 4 vCPUs (AMD EPYC, Intel Xeon).", "r²SCAN relaxation, 128 runs (164 atoms): 92 to 671 s each on 16 vCPUs (AMD EPYC, Intel Xeon).", "HSE06 single point, 4 runs (164 atoms): 344 to 856 s each on 16 vCPUs (AMD EPYC, Intel Xeon)."]}